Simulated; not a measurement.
{"formula": "SrSb2O6", "space_group": "P-31m", "property": "relaxed structure and formation energy", "method": {"name": "r²SCAN", "program": "dft", "known_error": "On oxides and halides in our tests, it missed measured formation enthalpies by 0.07 eV per atom and volumes by 1% on average. Its competing phases and elements may have used one too. Put on one zero, their energies agreed within 0.13 meV per atom in nine of ten, but about one magnetic run in fifty ended in another state."}, "notes": ["A learned potential took the relaxation's first steps, and DFT finished it. No distortion of lower symmetry was looked for, except any that an order of spins or orbitals brings, so the crystal may be unstable against one.", "The values with spin–orbit coupling rest on a further run, with no atom moved. All the others leave it out.", "The hull is built from a list of measured and predicted phases of these elements, in the same method. Most of those were relaxed by a learned potential and then loosely by DFT, which in a few left the potential's cell as it was.", "The formation energy is relative to fcc Sr (ferromagnetic in r²SCAN, unlike the real metal; the moments lower that metal by about 8 meV per Sr atom), rhombohedral Sb and O₂ molecules.", "The gap in r²SCAN is typically 20 to 30% too narrow, by our tests."], "structure": {"cell": {"a": 5.291, "c": 5.397}, "sites": [["Sr", "1a", 0, 0, 0], ["Sb", "2d", "1/3", "2/3", 0.5], ["O", "6k", 0.3771, 0, 0.2951]], "relaxed_in": "r²SCAN", "before_relaxation": {"source": "a measured one from the Crystallography Open Database", "space_group": "P-31m", "cell": {"a": 5.272, "c": 5.366}, "sites": [["Sr", "1a", 0, 0, 0], ["Sb", "2d", "1/3", "2/3", 0.5], ["O", "6k", 0.3798, 0, 0.3035]]}}, "values": {"formation_energy_eV_per_atom": -2.081, "energy_above_hull_meV_per_atom": 0, "cohesive_energy_eV_per_atom": 4.74, "band_gap_eV": 3.73, "gap_is_direct": false, "least_direct_gap_eV": 4.02, "density_g_per_cm3": 5.42, "volume_Å3_per_atom": 14.54, "magnetic_order": "none", "formation_energy_with_spin_orbit_eV_per_atom": -2.072, "band_gap_with_spin_orbit_eV": 3.73, "least_direct_gap_with_spin_orbit_eV": 4.02, "dimensions_of_bonding": 3, "is_polar": false, "nearest_neighbours_Å": {"Sb–O": 1.99, "Sr–O": 2.55}, "neighbours": {"Sr": "6 O at 2.55 Å [SrO₆ octahedron, angles 85 to 95°]", "Sb": "6 O at 1.99 Å [SbO₆ octahedron, angles 80 to 97°]", "O": "2 Sb at 1.99 Å (100° apart) and 1 Sr at 2.55 Å"}, "shortest_distances_of_other_pairs_Å": {"Sb–Sb": 3.05}, "lowest_mixture_of_other_formulas": [{"formula": "Sr2Sb2O7", "space_group": "Imma", "share_of_atoms": 0.611, "formation_energy_eV_per_atom": -2.335, "structure_is_from": "the Materials Project"}, {"formula": "Sb2O5", "space_group": "C2/c", "share_of_atoms": 0.389, "formation_energy_eV_per_atom": -1.415}], "energy_above_that_mixture_meV_per_atom": -104}, "measured": ["Measured at 294 K: a = 5.272 Å and c = 5.366 Å (DeBoer et al., Acta Crystallographica C, 1994; COD 2009657). The relaxed volume is 1.3% larger. In the measured cell, the relaxed fractional coordinates put every atom within 0.05 Å of its measured place.", "Measured: band gap 5.0 eV (powder, optical).", "Measured: volume 14.35 Å³/atom (294 K, diffraction)."], "notes_on_the_results": {"notes": ["Through its 6 O, Sr shares corners with 12 Sb. Through its 6 O, Sb shares edges with 3 Sb, and corners with 6 Sr.", "Another structure of this formula, one built by analogy with a form of SrAs₂O₆, in space group P6_3/mcm, lies 4 meV per atom above the crystal, which counts as a tie, and has nearly the same volume.", "The relaxed crystal is itself among the listed phases, one from the Materials Project, and the Materials Project or the COD lists a sample in its space group.", "No moments survive from a start with parallel spins.", "The band gap is indirect, from a point near k = (0.34, 0.32, 0.23) to Γ. The least direct gap lies at Γ. Here k is in the reciprocal axes of the conventional cell."]}, "run_times": {"relaxation_and_ground_state": ["r²SCAN single point, 3 runs (9 atoms): from 3 s (4×4×4 k-mesh) to 21 s (81 k-points, spin-polarised) on 4 vCPUs, summing to 32 s.", "r²SCAN relaxation (9 atoms, 81 k-points, 6 steps): 8 s on 4 vCPUs (Intel Xeon 6975P-C).", "r²SCAN single point with band energies, 3 runs (9 atoms, 81 k-points): from 5 s (bands at 21 k-points) to 7 s (bands at 15 k-points) on 4 vCPUs, summing to 19 s.", "r²SCAN+SOC single point with band energies (9 atoms, 4×4×4 k-mesh, bands at 11 k-points): 12 s on 4 vCPUs (Intel Xeon Platinum 8375C).", "Together these used 4.7 vCPU-minutes."]}}